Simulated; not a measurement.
{"formula": "Sc2CoNiC", "space_group": "P4/mmm", "property": "magnetocrystalline anisotropy and orbital moments", "method": {"name": "r²SCAN with spin–orbit coupling, in the projected form, by second variation, summed by tetrahedra", "program": "dft", "known_error": "On 20 ferromagnetic metals in our tests, given their measured structures and orders, it had the measured easy direction for 16 and the anisotropy constant within a factor of two for 10, but another order can reverse its sign. r²SCAN has no unique form for spins that can tilt. On 60 random magnets with small cells, in the DFT code but with smearing, older PAW data and coarser k-meshes, the spin–orbit part in its multicollinear form, which we trust less, differed from the projected form's by a median of 21%, and had the other sign for 6. In the projected form, second variation came within 10% of self-consistent runs for 56 of the 58 of those that had both."}, "notes": ["The anisotropy field is 2K/M, the magnetic hardness is √(K/μ₀M²), and the bound on the energy product is for a coercivity as large as that field.", "The anisotropy is for 0 K, and includes the dipolar energy. We haven't tested the orbital moments against measurements.", "The remaining notes are on the crystal's structure and ground state.", "r²SCAN puts the magnetic metals Cr, Fe and Co too low in energy beside many of their compounds, so one that has been made can seem unstable, most of all where that element is among its competing phases.", "r²SCAN can give a metal moments that are too large, or that the real one lacks, and can choose the wrong order."], "caution": "The crystal's structure or ground state is in some doubt; see the notes after the results.", "values": {"anisotropy_constant_MJ_per_m3": 0.38, "anisotropy_energy_meV_per_magnetic_atom": 0.084, "easy_axis": "c", "direction_is_clear_of_the_k_point_error": true, "anisotropy_field_T": 4.5, "magnetic_hardness_parameter": 3.3, "bound_on_the_energy_product_kJ_per_m3": 9, "spin_magnetisation_T": 0.21, "orbital_moments_μB": {"spins along c": {"Sc": -0.006, "Co": 0.048, "Ni": 0.061, "C": -0.003}, "spins along a": {"Sc": -0.006, "Co": 0.029, "Ni": 0.039, "C": 0.002}}}, "structure": {"cell": {"a": 4.496, "c": 3.567}, "sites": [["Sc", "2e", 0, 0.5, 0.5], ["Co", "1a", 0, 0, 0], ["Ni", "1c", 0.5, 0.5, 0], ["C", "1b", 0, 0, 0.5]], "relaxed_in": "r²SCAN", "starting_structure": "a calculated one from the Alexandria database"}, "ground_state": {"method": "r²SCAN", "program": "dft", "energy_above_hull_meV_per_atom": 130, "magnetic_order": "ferromagnetic", "kind_of_order_is_decided_in_this_method": false}, "notes_on_the_results": {"notes": ["Spin–orbit coupling is added to the collinear state by second variation. In r²SCAN the spin moments within atomic spheres are Sc −0.05, Co 1.05, Ni 0.63 μB. The magnetic atoms are taken to be those of Co and Ni.", "The easy axis is c. Spins at right angles to it, along a, cost 0.084 meV per magnetic atom more, so K = 0.375 MJ/m³, to within about 0.021 from the k-points and how they are summed.", "In meV per magnetic atom, the energy along a less that along c is made of +0.079 from spin–orbit coupling in second variation with smearing, +0.004 from removing the smearing and +0.002 from the dipolar fields between the atoms (without a sample's shape). Half the change in each element's spin–orbit energy is Sc +0.001, Co +0.067, Ni +0.010, C +0.000. That splits what two elements cause together equally between them, and would add up to the first part if second order were exact.", "Orbital moments are means over a site's atoms, projected on orthogonalised (Löwdin) atomic orbitals, in second variation, and positive where parallel to the atom's spin.", "The dipolar part is summed over the spin density of the run without spin–orbit coupling. It leaves out each atom's field on itself, taking an atom to be all the points that lie nearest to it. With touching spheres as the atoms, it would be +0.001 meV per magnetic atom, in place of +0.002.", "In its projected form, r²SCAN sees the spin density only along the direction that is being tested, so a tilt of the spins away from that direction has no exchange field.", "The finest k-mesh has 5,488 points. The directions' energies are summed on it by tetrahedra, which have no smearing but converge more slowly with the k-mesh. The density, the spin and orbital moments and the elements' shares have a Gaussian smearing of 0.1 eV. The PAW data and the cutoff, of 561 eV, are the defaults of the DFT code.", "The remaining notes are on the crystal's structure and ground state.", "The magnetic order is undecided, since the lowest states are too close to rank with confidence."]}, "run_times": {"this_property": ["r²SCAN single point (5 atoms, 686 k-points, spin-polarised): 19 s on 4 vCPUs (Intel Xeon).", "NumPy and SciPy, dipolar sum over the spin density: 2 s on 4 vCPUs (Intel Xeon).", "r²SCAN single point with force-theorem magnetic anisotropy, continued from the converged state (5 atoms, 686 k-points, 5,488-point k-mesh for the non-self-consistent bands, spin-polarised): 2.0 min on 4 vCPUs (Intel Xeon).", "Together these used 9.3 vCPU-minutes."]}}